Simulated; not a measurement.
{"formula": "NdOF", "space_group": "R-3m", "property": "infrared spectrum", "method": {"name": "r²SCAN, from the harmonic vibrations at Γ and the Born charges", "program": "our DFT code", "known_error": "In our tests of r²SCAN on 200 measured infrared and Raman lines of 41 crystals, half of the frequencies were within 1.6% and nine in ten within 7%, soft ones worst, but no intensity was compared with a measurement; none of those tests used our PAW files with 4f in the core."}, "notes": ["By symmetry, the optical modes are 3A1g + 3Eg, seen in Raman spectra alone; and 2A2u + 2Eu, seen in infrared spectra alone.", "Only a few kinds of bond are examined in naming a mode's motion, so it may also stretch others.", "The lines are at their harmonic, transverse frequencies. Stability away from Γ wasn't calculated. Intensities are areas, averaged over directions and for a mole of the formula as it's written. A relative one has the largest as 100, and is null where symmetry forbids the line. Brackets give the direction of the field that is absorbed. Only the main shares of the kinetic energy are given.", "The remaining notes are on the crystal's structure and ground state.", "Nd is calculated as trivalent, with its 4f electrons held in the core, so their moment and levels are left out. Its PAW file is pslibrary's, regenerated with an added f projector that was set by agreement with VASP.", "The gap in r²SCAN is usually too narrow, but the 4f levels that are left out, above all Pr's and Tb's, can really lie inside a wide gap, and make the real one narrower still."], "caution": "Some of these results are doubtful; see the notes after them.", "structure": {"cell": {"a": 3.967, "c": 19.748}, "sites": [["Nd", "6c", 0, 0, 0.242], ["O", "6c", 0, 0, 0.1216], ["F", "6c", 0, 0, 0.3698]], "relaxed_in": "r²SCAN", "starting_structure": "a measured one from the Crystallography Open Database"}, "values": {"infrared_active_lines": 4, "strongest_line_cm-1": 388, "its_intensity_km_per_mol": 607, "total_intensity_km_per_mol": 1669, "highest_polar_longitudinal_frequency_cm-1": 554, "lines": [{"frequency_cm-1": 103, "symmetry": "Eg", "relative_intensity": null, "raman_active": true, "kinetic_energy": "Nd 96%"}, {"frequency_cm-1": 192, "symmetry": "A1g", "relative_intensity": null, "raman_active": true, "kinetic_energy": "Nd 89%"}, {"frequency_cm-1": 216, "symmetry": "Eu (⊥ c)", "relative_intensity": 97, "raman_active": false, "kinetic_energy": "F 80%, Nd 16%", "motion": "stretches Nd–F"}, {"frequency_cm-1": 231, "symmetry": "A2u (∥ c)", "relative_intensity": 62, "raman_active": false, "kinetic_energy": "F 72%, Nd 17%", "motion": "stretches Nd–F"}, {"frequency_cm-1": 277, "symmetry": "Eg", "relative_intensity": null, "raman_active": true, "kinetic_energy": "F 90%", "motion": "stretches Nd–F"}, {"frequency_cm-1": 320, "symmetry": "A1g", "relative_intensity": null, "raman_active": true, "kinetic_energy": "F 87%", "motion": "stretches Nd–F"}, {"frequency_cm-1": 388, "symmetry": "Eu (⊥ c)", "relative_intensity": 100, "raman_active": false, "kinetic_energy": "O 87%", "motion": "stretches Nd–O"}, {"frequency_cm-1": 432, "symmetry": "Eg", "relative_intensity": null, "raman_active": true, "kinetic_energy": "O 90%", "motion": "stretches Nd–O"}, {"frequency_cm-1": 437, "symmetry": "A1g", "relative_intensity": null, "raman_active": true, "kinetic_energy": "O 95%", "motion": "stretches Nd–O"}, {"frequency_cm-1": 463, "symmetry": "A2u (∥ c)", "relative_intensity": 16, "raman_active": false, "kinetic_energy": "O 81%, F 17%", "motion": "stretches Nd–O"}]}, "ground_state": {"method": "r²SCAN", "program": "our DFT code", "energy_above_hull_meV_per_atom": 0, "magnetic_order_without_4f_moments": "none"}, "notes_on_the_results": {"notes": ["The second strongest line, at 216 cm⁻¹, is 97% as strong as the strongest, so a small error could make them change places.", "The Born charges, as means over directions and each element's atoms, are 3.85 for Nd, −2.34 for O and −1.51 for F."]}, "run_times": {"this_property": ["Our DFT code, r²SCAN DFPT Γ-point phonons, permittivity and Born charges with their ground state (6 atoms, 108 k-points): 82 s on 4 vCPUs (AMD EPYC)."]}}